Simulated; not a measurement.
{"formula": "Sc2Ir5B4", "space_group": "Fmmm", "property": "electric field gradients and quadrupole couplings", "method": {"name": "r²SCAN", "program": "dft", "known_error": "These runs use's own PAW data, which differ from the ground state's."}, "notes": ["The gradients are for atoms at rest. Vzz is the tensor's principal value of largest size. A coupling is the size of eQVzz/h, for the isotope's tabulated quadrupole moment Q (Stone, IAEA, INDC(NDS)-0833, 2021). A site's number counts its element's sites in the structure's order.", "Spin–orbit coupling is left out, which can move the gradients at and beside Ir. In our tests it moved some heavy elements' by next to nothing, and Bi's in Bi₂Se₃ by over half."], "caution": "Some of these results are doubtful; see the notes after them.", "structure": {"cell": {"a": 5.411, "b": 9.439, "c": 11.304}, "sites": [["Sc", "8i", 0, 0, 0.3644], ["Ir", "4a", 0, 0, 0], ["Ir", "8e", 0.25, 0.25, 0], ["Ir", "8f", 0.25, 0.25, 0.25], ["B", "16m", 0, 0.151, 0.1361]], "relaxed_in": "r²SCAN", "starting_structure": "a calculated one, made by putting other elements into a structure from the Materials Project or the Crystallography Open Database and relaxing it with the learned potential PET-OMat"}, "values": {"sites": {"Sc": {"Vzz_1e21_V_per_m2": -1.85, "asymmetry": 0.81, "isotope": "45Sc", "quadrupole_coupling_size_MHz": 9.86, "highest_NQR_line_MHz": 1.97}, "Ir1": {"Vzz_1e21_V_per_m2": 21.7, "asymmetry": 0.76, "Vzz_axis": "along a", "isotope": "191Ir", "quadrupole_coupling_size_MHz": 428, "highest_NQR_line_MHz": 234}, "Ir2": {"Vzz_1e21_V_per_m2": -10.7, "asymmetry": 0.32, "Vzz_axis": "at 46° to its shortest bond (to B)", "isotope": "191Ir", "quadrupole_coupling_size_MHz": 211, "highest_NQR_line_MHz": 107}, "Ir3": {"Vzz_1e21_V_per_m2": -14.1, "asymmetry": 0.96, "Vzz_axis": "along a", "isotope": "191Ir", "quadrupole_coupling_size_MHz": 278, "highest_NQR_line_MHz": 159}, "B": {"Vzz_1e21_V_per_m2": 1.08, "asymmetry": 0.83, "isotope": "11B", "quadrupole_coupling_size_MHz": 1.06, "highest_NQR_line_MHz": 0.585}}}, "ground_state": {"method": "r²SCAN", "program": "dft", "energy_above_hull_meV_per_atom": 53, "magnetic_order": "none"}, "notes_on_the_results": {"notes": ["By Löwdin's projections in the DFT code, Ir1's d orbitals hold 7.86 electrons, and dxy + dx²−y² − (dxz + dyz)/2 − dz² is −0.27, with z along the axis of Vzz; Ir2's d orbitals hold 7.89 electrons, and dxy + dx²−y² − (dxz + dyz)/2 − dz² is +0.14, with z along the axis of Vzz; Ir3's d orbitals hold 7.84 electrons, and dxy + dx²−y² − (dxz + dyz)/2 − dz² is +0.16, with z along the axis of Vzz. These counts move charge from anions to cations, so they compare only between sites with like neighbours, and to about 0.03 electron. A positive imbalance makes Vzz more positive, but uneven p orbitals, which aren't counted, often outweigh it.", "The gradient at Ir1, Ir2 and Ir3 is less sure than the known error says.", "At Sc and B, a coarser mesh of k-points may change the gradient by up to a quarter, or by 0.04 × 10²¹ V/m² where it is small.", "Where the asymmetry is near 1, Vzz's sign and axis say little."]}, "run_times": {"this_property": ["r²SCAN single point with electric field gradients (11 atoms, 1,372 k-points): 89 s on 4 vCPUs (Intel Xeon).", "r²SCAN single point with electric field gradients on a coarser k-mesh as a check (11 atoms, 9×9×9 k-mesh): 43 s on 4 vCPUs (Intel Xeon).", "r²SCAN single point (11 atoms, 9×9×9 k-mesh): 11 s on 16 vCPUs (AMD EPYC).", "Together these used 12 vCPU-minutes."]}}